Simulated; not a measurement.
{"formula": "InGa3N4", "space_group": "P3m1", "property": "point defect", "of": {"defect": "C on N's site", "site": ["N", "1b", "1/3", "2/3", 0.4422]}, "method": {"name": "r²SCAN supercell at one k-point, searched from several starting structures in PBEsol, corrected for its size, and set against HSE06's band edges", "program": "VASP 6.6.1, with our DFT code for the band edges and the permittivity, and pydefect 0.10.1 for the correction", "known_error": "Twenty-four acceptors' levels were 0.26 eV from measured ones on average, and mostly too deep, and localised holes were up to 0.8 eV too deep; formation energies were 0.5 eV off for Schottky and Frenkel pairs, nearly all in halides, and a like calculation of neutral oxygen vacancies was 0.8 eV off."}, "notes": ["Only the nearest neighbours are listed, so longer bonds may be left out."], "caution": "Some of these results are doubtful; see the notes after them.", "structure": {"cell": {"a": 3.267, "c": 10.718}, "sites": [["In", "1a", 0, 0, 0], ["Ga", "1a", 0, 0, 0.4997], ["Ga", "1b", "1/3", "2/3", 0.2605], ["Ga", "1b", "1/3", "2/3", 0.7387], ["N", "1a", 0, 0, 0.2031], ["N", "1a", 0, 0, 0.6814], ["N", "1b", "1/3", "2/3", 0.4422], ["N", "1b", "1/3", "2/3", 0.9181]], "relaxed_in": "r²SCAN", "starting_structure": "a calculated one from the Alexandria database"}, "values": {"host_band_gap_eV": 1.86, "stable_charges": [0, -1], "further_charges_may_be_stable": true, "transition_levels": [{"charges": "0/-1", "above_valence_band_eV": 0.46, "below_conduction_band_eV": 1.4, "kind": "hole localised at the defect"}], "formation_energy_with_fermi_level_at_valence_band_top_eV": {"0": 3.6, "-1": 4.06}, "formation_energy_with_fermi_level_in_mid_gap_eV": 3.13, "growth_for_these_energies": {"chemical_potentials_from_elements_at_0_K_eV": {"C": 0.0, "N": -0.2}, "in_equilibrium_with": ["the phases into which the crystal would decompose, in its place", "elemental C", "elemental In", "solid InN from the Materials Project"]}, "unpaired_electrons": {"0": 1, "-1": 0}}, "ground_state": {"method": "r²SCAN", "program": "our DFT code", "energy_above_hull_meV_per_atom": 64, "magnetic_order": "none"}, "notes_on_the_results": {"notes": ["Charges from +1 to −1 were calculated, in a supercell of 72 atoms whose images lie 9.8 Å apart. There, at one mean-value k-point, away from Γ, VASP relaxed twelve defect structures with PBEsol, and then, with r²SCAN, the best at each charge that the defect held. A relaxation stops, often at its first step in the second functional, once it is predicted to gain under 4 meV more in the first or 8 meV in the second, and that gain is counted. One that runs out of steps may have up to 50 meV left. The size correction (after Kumagai and Oba) uses a static permittivity of 10.8 to 11.2 by axis. Of three sites it is on the one that is lowest at a charge of −1, by 0.20 and 0.54 eV in PBEsol. Its other charges were started only there, and on another site its levels may differ. Of the four sites that N has, only three were calculated.", "Aligned by the mean electrostatic potential, HSE06's valence-band top lies 0.54 eV below r²SCAN's, and its conduction-band bottom 0.26 eV above r²SCAN's, whose gap is 1.05 eV with the supercell's settings. Unless it is said below, a deep level stays put while those edges move, so its depth changes by that edge's shift.", "At the level (0/−1) the hole is localised on and around one C (one with 4 Ga neighbours). Its energy is taken from the orbital that it empties, in the distorted cell with that orbital filled, since r²SCAN would spread it out, and moves with the valence-band top from r²SCAN to HSE06. In our tests holes that spread this far over their neighbours came out 0.2 to 0.3 eV too deep in a cell of the usual size. It isn't known whether the defect can turn positive, since no starting structure put a second hole into the first one's distortion.", "At a charge of −1, it has 4 Ga at 1.95 Å, where N had 4 Ga at 1.95 to 1.98 Å. At a charge of 0 the defect has the localised hole. 26% of its orbital is on one C, with 14% on one Ga and 16% in all on two N nearby. The C's 4 bonds to Ga, of 1.95 Å, lengthen by between 0.02 and 0.12 Å.", "By these energies the crystal can't form from N₂ at 1000 K and 1 bar (−1.03 eV for N), so, of the growths that its competing phases allow, the one that needs the least of that gas is taken, whether or not it is the best. These energies put the crystal 64 meV per atom above its competing phases of other formulas, so it is taken as level with them, which narrows the chemical potentials' range or fixes them.", "The following capture's numbers are only for information, and aren't settled, since the carrier is loosely trapped, and in GaN such a one's emission came out 0.8 eV too low. At a charge of 0 the defect can capture an electron from the conduction-band bottom, which frees 1.40 eV. The atoms then move, by 1.3 amu^½ Å in mass-weighted distance, and give 0.45 eV to phonons, so the emission peaks at 0.96 eV. Of that relaxation, 0.15 eV is the correction for the cell's size, mostly for the ions' polarisation beyond it. The motion and its forces are only those within the cell. By the forces that set off that motion, the phonons' mean energy is 59 meV, and so the Huang–Rhys factor is 7.6. That makes the band 0.38 eV wide at half its height in the cold, and 0.42 eV at 300 K. The two states' parabolas cross 0.51 eV up, which is the classical barrier to capture without light. Any error in HSE06's gap passes into these energies.", "No growth is in equilibrium with so unstable a crystal. Its own atoms' chemical potentials are on average 0.06 eV higher than those that are used, and one element's may be many times that, which would shift the formation energies, but not the levels.", "The remaining notes are on the crystal's structure and ground state.", "At its size, the gap in r²SCAN is typically 20 to 40% too narrow, by our tests, and can be under half the real one."]}, "run_times": {"this_property": ["Our DFT code, r²SCAN single point (8 atoms, 144 k-points): 4 s on 4 vCPUs (AMD EPYC).", "Our DFT code, HSE06 single point (8 atoms, 192 k-points): 21 s on 16 vCPUs (AMD EPYC).", "Our DFT code, r²SCAN single point with band energies (8 atoms, 225 k-points, bands at 4 k-points): 5 s on 4 vCPUs (AMD EPYC).", "Our DFT code, r²SCAN DFPT Γ-point phonons, permittivity and Born charges with their ground state (8 atoms, 225 k-points, 972-point k-mesh for the density and further k-points of its own for the field's response): 68 s on 16 vCPUs (AMD EPYC).", "pydefect, finite-size charge corrections, 16 runs: 2 to 5 s each on 4 vCPUs (AMD EPYC), summing to 45 s.", "Its runs, timed or not, include those on the perfect crystal, and any on an element, but not those behind its hull of competing phases."]}}